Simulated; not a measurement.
{"formula": "YbY2RhPd2Pb3", "space_group": "Amm2", "property": "electric field gradients and quadrupole couplings", "method": {"name": "r²SCAN", "program": "our DFT code", "known_error": "In our tests on 74 crystals, none a known magnet or with a U, 83 quadrupole couplings lay typically 10% from the measured ones, but small ones can be far off, and in four salts with nearly degenerate d orbitals Fe's Mössbauer splittings were mostly 1.6 to 3 times too large."}, "notes": ["The gradients are for atoms at rest. Vzz is the tensor's principal value of largest size. A coupling is the size of eQVzz/h, for the isotope's tabulated quadrupole moment Q (Stone, IAEA, INDC(NDS)-0833, 2021). A site's number counts its element's sites in the structure's order.", "Spin–orbit coupling is left out, which can move the gradients at and beside Yb and Pb. In our tests it moved some heavy elements' by next to nothing, and Bi's in Bi₂Se₃ by over half.", "The gradient at Pd is what is left of large parts that cancel. In our repeats of gradients over 0.3 × 10²¹ V/m² that passed our other checks, our DFT code's and VASP's sizes differed by over a quarter at 3 of 36 sites of Pd and 12 of 55 of Pt.", "We haven't compared a gradient at Pb1 and Pb2 with measurement, so the known error doesn't cover it.", "The remaining notes are on the crystal's structure and ground state.", "r²SCAN binds trivalent Yb too weakly, by about 0.6 eV for each Yb atom beyond its usual error, and divalent YbCl₂ by 0.4, in our tests against measurement. It also puts Yb's filled 4f levels too high, which narrows the gap of a compound of divalent Yb or closes it."], "caution": "Some of these results are doubtful; see the notes after them.", "structure": {"cell": {"a": 3.788, "b": 13.551, "c": 7.817}, "sites": [["Yb", "2a", 0, 0, 0], ["Y", "4d", 0, 0.1989, 0.4028], ["Rh", "2a", 0, 0, 0.5978], ["Pd", "4e", 0.5, 0.1692, 0.1041], ["Pb", "2b", 0.5, 0, 0.3332], ["Pb", "4e", 0.5, 0.1315, 0.7364]], "relaxed_in": "r²SCAN", "starting_structure": "a calculated one from the Open Quantum Materials Database"}, "values": {"sites": {"Yb": {"Vzz_1e21_V_per_m2": null}, "Y": {"Vzz_1e21_V_per_m2": -0.62, "asymmetry": 0.92}, "Rh": {"Vzz_1e21_V_per_m2": 9.94, "asymmetry": 0.1}, "Pd": {"Vzz_1e21_V_per_m2": 13.7, "asymmetry": 0.09, "Vzz_axis": "along a", "isotope": "105Pd", "quadrupole_coupling_size_MHz": 218, "highest_NQR_line_MHz": 65.3}, "Pb1": {"Vzz_1e21_V_per_m2": -17.3, "asymmetry": 0.52}, "Pb2": {"Vzz_1e21_V_per_m2": -14.2, "asymmetry": 0.81}}}, "ground_state": {"method": "r²SCAN", "program": "our DFT code", "energy_above_hull_meV_per_atom": 3, "magnetic_order": "antiferromagnetic", "kind_of_order_is_decided_in_this_method": false}, "notes_on_the_results": {"notes": ["In 10²¹ V/m², Vzz comes out as −1.81 (asymmetry 0.84) at Yb. That isn't given as a value, since the f shell may be partly filled, and this calculation can't be relied on for which of its orbitals are filled.", "By Löwdin's projections, Pd's d orbitals hold 9.35 electrons, and dxy + dx²−y² − (dxz + dyz)/2 − dz² is −0.02, with z along the axis of Vzz. These counts move charge from anions to cations, so they compare only between sites with like neighbours, and to about 0.03 electron. A positive imbalance makes Vzz more positive, but uneven p orbitals, which aren't counted, often outweigh it.", "At Y, Rh, Pb1 and Pb2, a coarser mesh of k-points may change the gradient by up to a quarter, or by 0.04 × 10²¹ V/m² where it is small.", "The gradients are those of the magnetic state, whose order, uneven filling of the orbitals or slight distortion can give a site a gradient or an asymmetry that the structure's symmetry forbids. Where it makes a site's atoms differ, the largest is given. Vzz runs from −0.62 to −0.58 at Y. An NQR line leaves out the hyperfine field of that order, which would split it.", "Where the asymmetry is near 1, Vzz's sign and axis say little.", "The remaining notes are on the crystal's structure and ground state.", "The magnetic order is undecided, since the lowest states are too close to rank with confidence. DFT often gives a metal weak moments that the real one lacks, so this one's may not be real.", "Spin–orbit coupling takes the ground state's density of states at the Fermi level from 0.85 to 1.13 per eV per atom. So large a change may come from a sharp peak, and is then unreliable.", "Spin–orbit coupling takes the ground state's largest spin moment from 0.29 to 0.18 μB."]}, "run_times": {"this_property": ["Our DFT code, r²SCAN single point with electric field gradients, with its SCF unconverged, 2 runs (18 atoms, spin-polarised): 22 min (245 k-points) and 43 min (560 k-points) on 16 vCPUs (Intel Xeon).", "Our DFT code, r²SCAN single point with electric field gradients, 2 runs (18 atoms, spin-polarised): 33 min (245 k-points) and 49 min (560 k-points) on 32 vCPUs (Intel Xeon).", "Our DFT code, r²SCAN single point, with its SCF unconverged (18 atoms, 320 k-points, spin-polarised): 31 min on 16 vCPUs (Intel Xeon).", "Our DFT code, r²SCAN single point (18 atoms, 320 k-points, spin-polarised): 22 min on 32 vCPUs (Intel Xeon).", "Together these used 81 vCPU-hours."]}}